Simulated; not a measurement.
{"formula": "YB2", "space_group": "P6/mmm", "property": "barrier to an atom's migration", "of": {"atom": "B", "mechanism": "vacancy", "path": "the easiest"}, "method": {"name": "r²SCAN in a supercell, on paths from nudged elastic bands in the learned potential PET-MAD", "program": "The DFT code, with UPET 0.3.1 and ASE 3.30 for the paths"}, "notes": ["The barrier is the least energy, above the lowest form of one isolated vacancy, at which the hops that were found join into an endless path. The energy to make the vacancy, its binding to other defects, and zero-point motion are left out.", "The supercell has 54 atoms and repeats every 9.6 Å, with the crystal's lattice held. The vacancy is neutral, since the crystal is a metal.", "The potential's own values and the size corrections come from structures that the learned potential PET-MAD relaxed and DFT didn't. The potential was trained on r²SCAN.", "Each energy has its own size correction, for the strain between the defect and its periodic copies, which the potential finds in a cell of 324 atoms.", "Fixed settings of the search for hops, unless a run says otherwise: BFGS relaxes the defect's forms to 0.015 eV/Å or for 150 steps, whichever comes first. A band starts with 5 to 9 images between its ends, and has springs of 1 eV/Å² and the improved tangent. FIRE moves it to 0.3 eV/Å or for 25 steps, and then, with its top image climbing and looser limits for the others, to 0.04 eV/Å or for 80 steps. A band that passes a resting place is split there. A top image that hasn't settled is then moved on its own, by BFGS. A hop is given up if its ends relax to other places, if over 0.12 eV/Å is left on its top image, or if an atom jumps over 2.2 Å between images. In a larger cell BFGS relaxes each form and saddle to 0.01 eV/Å or for 110 steps, with a saddle kept from moving along its band. Any band still running 120 minutes into the search is stopped, and so is any relaxation at 180 minutes.", "Fixed settings of DFT's correction of a hop: it takes up to 10 quasi-Newton steps, which start from the potential's force constants and move no atom over 0.2 Å. They end once the next is predicted to change the energy by under 0.02 eV, or 0.06 after the last that is allowed, and that change is added. A saddle whose first forces reach 0.15 eV/Å (rms) is also tested by a step off it, if any step is left."], "caution": "Some of these results are doubtful; see the notes after them.", "values": {"barrier_eV": 2.58, "path_crosses_the_crystal": "in the ab plane", "hops_calculated_in_DFT": [{"between": "two B sites", "length_Å": 1.9, "direction": "along ⟨1 −1 0⟩", "saddle_above_the_lowest_form_eV": 2.58}], "neighbours_of_the_moving_atom": {"at_the_limiting_saddle": "4 Y at 2.59 Å and 4 B at 2.74 Å", "nearest_other_atom_there": "Y at 3.34 Å", "nearest_Y_there_had_they_not_moved": "2.54 Å", "nearest_Y_when_it_is_on_its_lattice_site": "6 at 2.71 Å"}, "size_correction_in_the_barrier_eV": 0.01, "by_the_learned_potential_alone": {"barrier_eV": 2.2, "energies_along_the_limiting_hop_without_size_correction_eV": [0.0, 0.47, 1.6, 2.19, 1.66, 0.5, 0.0], "limiting_hop_bows_by_Å": 0.0}}, "structure": {"cell": {"a": 3.299, "c": 3.866}, "sites": [["Y", "1a", 0, 0, 0], ["B", "2d", "1/3", "2/3", 0.5]], "relaxed_in": "r²SCAN", "starting_structure": "a measured one from the Crystallography Open Database"}, "ground_state": {"method": "r²SCAN", "program": "dft", "energy_above_hull_meV_per_atom": 0, "magnetic_order": "none"}, "notes_on_the_results": {"notes": ["On the potential's vacancy and saddle, r²SCAN found forces of 0.17 eV/Å (rms). Relaxing them in r²SCAN moved atoms by up to 0.05 Å. That took 1 step for the vacancy and 1 step for the saddle.", "No barrier is given for all three directions, since the search in the learned potential found no path in all three directions among the hops of up to 6.3 Å that it screened. It dropped 4 of those, for lying over about 5 eV halfway or for sliding to another resting place. Longer hops weren't tried.", "In the supercell the potential has 2.19 eV for the saddle that limits its own easiest path, and on the same structures, with no atom moved, a second potential, PET-OMat, has 2.54 eV.", "The search follows a limited number of forms and hops, and can miss a lower path. Of 6 candidate hops, 1 was followed to a saddle."]}, "run_times": {"this_property": ["The learned potential PET-MAD, relaxations and nudged elastic bands for a vacancy's hops (53 atoms, at least 1 path, minima and saddles relaxed again with 323 atoms): 80 s on 16 vCPUs (AMD EPYC).", "The learned potential PET-MAD, finite-difference Hessian to precondition DFT's steps, 2 runs (53 atoms): 56 to 57 s each on 4 vCPUs (AMD EPYC).", "r²SCAN single point, 4 runs (53 atoms, 108 k-points): 17 to 33 s each on 16 vCPUs (AMD EPYC), summing to 96 s.", "Together these used 54 vCPU-minutes."]}}